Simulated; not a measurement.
{"formula": "LiSmW2O8", "space_group": "P-1", "property": "effective masses", "method": {"name": "r²SCAN without spin–orbit coupling or phonons, as the bare bands' conductivity masses, averaged over each edge's carriers at 300 K", "program": "Our DFT code and BoltzTraP2 26.3.1"}, "notes": ["A carrier's mass is the harmonic mean over directions.", "The distance to the next band is the least at one k-point, among the states within 0.1 eV of the edge.", "Spin–orbit coupling on its heavy atoms can change the masses markedly.", "Real 4f levels, which are left out, can lie within the gap, and then take the place of a band edge.", "Coordinates of k are in the reciprocal axes of the conventional cell.", "The remaining notes are on the crystal's structure and ground state.", "Sm is calculated as trivalent, with its 4f electrons held in the core, so their moment and levels are left out. Its PAW file is pslibrary's, regenerated with an added f projector that was set by agreement with VASP.", "Sm's empty 4f level may really lie below the conduction band, and narrow the gap.", "The gap in r²SCAN is usually too narrow, unless a real 4f level lies inside it.", "The ground state's values with spin–orbit coupling are our DFT code's without it, plus the changes that VASP finds in r²SCAN, since our DFT code can't add it with our PAW files that hold 4f electrons in the core."], "caution": "Some of these results are doubtful; see the notes after them.", "values": {"electron_mass_mₑ": 6.0, "electron_masses_by_direction_mₑ": {"at 13° from a": 3.8, "at 13° from the normal to the ab plane": 5.4, "at 19° from the normal to the ac plane": 19}, "electron_density_of_states_mass_mₑ": 7.1, "effective_density_of_conduction_states_at_300_K_per_cm3": 4.7e+20, "conduction_bottom_at": "zone-boundary point k = (0, 0.5, −0.5)", "distance_to_the_next_conduction_band_eV": 0.26, "hole_mass_mₑ": 4.9, "hole_masses_by_direction_mₑ": {"at 4° from [1−10]": 3.2, "at 8° from [110]": 5.2, "at 9° from the normal to the ab plane": 9.6}, "hole_density_of_states_mass_mₑ": 6.1, "effective_density_of_valence_states_at_300_K_per_cm3": 3.8e+20, "valence_top_at": "near k = (−0.43, 0.04, 0.29)", "distance_to_the_next_valence_band_eV": 0.03}, "structure": {"cell": {"a": 7.036, "b": 7.32, "c": 7.413, "alpha": 114.55, "beta": 115.21, "gamma": 91.23}, "sites": [["Li", "2i", 0.2466, 0.3274, 0.4984], ["Sm", "2i", 0.3207, 0.7129, 0.0418], ["W", "2i", 0.1459, 0.1021, 0.7909], ["W", "2i", 0.2416, 0.7045, 0.4717], ["O", "2i", 0.0153, 0.1723, 0.4877], ["O", "2i", 0.05, 0.4633, 0.249], ["O", "2i", 0.1144, 0.828, 0.2367], ["O", "2i", 0.2125, 0.0104, 0.9887], ["O", "2i", 0.3207, 0.6367, 0.6943], ["O", "2i", 0.3211, 0.3588, 0.9367], ["O", "2i", 0.3639, 0.01, 0.6974], ["O", "2i", 0.4574, 0.6928, 0.4018]], "relaxed_in": "r²SCAN", "starting_structure": "a calculated one from the Materials Project"}, "ground_state": {"method": "r²SCAN", "program": "our DFT code", "energy_above_hull_meV_per_atom": 0, "magnetic_order_without_4f_moments": "none"}, "notes_on_the_results": {"on_the_method": {"known_error": "We have no test on bands as narrow as its electrons' and holes', whose masses depend strongly on the functional, and whose real carriers often hop as small polarons."}}, "run_times": {"this_property": ["Our DFT code, r²SCAN single point with band energies, 4 runs (24 atoms, 36 k-points): from 14 s (bands at 92 k-points) to 75 s (bands at 320 k-points) on 16 vCPUs, summing to 2.5 min.", "Our DFT code, r²SCAN single point with band energies (24 atoms, 36 k-points, bands at 2 k-points): 36 s on 4 vCPUs (Intel Xeon).", "BoltzTraP2, band interpolation and Boltzmann transport (24 atoms, 9 bands, 345 irreducible k-points): 6 s on 4 vCPUs (AMD EPYC).", "Together these used 43 vCPU-minutes."]}}